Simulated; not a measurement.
{"formula": "Pd3GaSn2", "space_group": "Cmcm", "property": "Bader charges", "method": {"name": "r²SCAN, with Bader's analysis of the density", "program": "our DFT code", "known_error": "In our tests on over 100 crystals, our DFT code's and VASP's mean charges of an element differed by 0.01 e in the median, and by about 0.3 e at most, in perchlorates, where our DFT code's match a calculation with all the electrons."}, "notes": ["A Bader charge is not an oxidation state: in a salt it's usually smaller, and in an alloy it also counts how the atoms share the space.", "Our own script averages the atoms' charges, and gives any maximum of the density on a bond between two like atoms of a non-metal or metalloid to those atoms.", "Electrons between the atoms, as in an electride, count as an atom's unless the density has a maximum there.", "The values leave out spin–orbit coupling."], "values": {"mean_charges_e": {"Pd": -0.6, "Ga": 0.56, "Sn": 0.63}, "mean_basin_volumes_Å3": {"Pd": 19.4, "Ga": 14.2, "Sn": 20.2}}, "structure": {"cell": {"a": 11.612, "b": 6.94, "c": 5.596}, "sites": [["Pd", "4a", 0, 0, 0], ["Pd", "8e", 0.3576, 0, 0], ["Ga", "4c", 0, 0.3068, 0.25], ["Sn", "8g", 0.1773, 0.8368, 0.25]], "relaxed_in": "r²SCAN", "starting_structure": "a calculated one from the Alexandria database"}, "ground_state": {"method": "r²SCAN", "program": "our DFT code", "energy_above_hull_meV_per_atom": 53, "magnetic_order": "none"}, "run_times": {"this_property": ["Our DFT code, r²SCAN single point with Bader charges (12 atoms, 360 k-points): 75 s on 4 vCPUs (Intel Xeon)."]}}